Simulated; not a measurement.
{"formula": "K6BaI8", "space_group": "Fm-3m", "property": "refractive index and optical absorption", "method": {"name": "r²SCAN with spin–orbit coupling, by independent particles, with the shift that would give HSE06's gap without the coupling, and without excitons, local fields or phonons", "program": "dft", "known_error": "In our tests it missed 15 measured gaps of compounds of Tl, Pb or Bi by 0.4 eV on average, mostly too low, and eight refractive indices were 4% too high."}, "notes": ["Each transition is smeared by 0.1 eV, which limits how well an onset is placed.", "The onsets rest on HSE06's gap, which is too narrow in such halides, and leave out excitons, which lower a real edge and so take back part of that error. In our tests on five, that gap lay from 1.5 eV under the measured edge of absorption to 0.3 above it.", "The remaining notes are on the crystal's structure and ground state.", "The gap of a halide in r²SCAN+rVV10 is typically 25 to 35% too narrow, by our tests.", "With spin–orbit coupling a gap in r²SCAN+rVV10 is usually too narrow, so it needn't be nearer the real one than the gap without."], "structure": {"cell": {"a": 14.025}, "sites": [["K", "24d", 0, 0.25, 0.25], ["Ba", "4a", 0, 0, 0], ["I", "8c", 0.25, 0.25, 0.25], ["I", "24e", 0.2449, 0, 0]], "relaxed_in": "r²SCAN+rVV10", "starting_structure": "a calculated one from the Alexandria database"}, "values": {"refractive_index_at_long_wavelengths": 1.74, "electronic_permittivity": 3.02, "refractive_index_at_589_nm": 1.78, "abbe_number": 25, "onset_of_direct_absorption_at_1_per_μm_eV": 4.81, "onset_above_band_gap_eV": 0.02, "onset_of_direct_absorption_at_10_per_μm_eV": 5.25, "direct_absorption_at_589_nm_per_μm": 0, "efficiency_of_an_ideal_solar_cell_0.5_μm_thick_by_direct_absorption_percent": 0.0}, "ground_state": {"method": "r²SCAN+rVV10", "program": "dft", "energy_above_hull_meV_per_atom": 25, "magnetic_order": "none"}, "notes_on_the_results": {"notes": ["Every transition is moved up by 0.35 eV, which without the coupling would make the least direct gap 5.11 eV, as in HSE06. The coupling narrows r²SCAN's least direct gap by 0.32 eV, to 4.45 eV, which the shift makes 4.79 eV. It narrows r²SCAN's band gap by 0.32 eV, and the same change turns the 5.11 eV in HSE06 into 4.79 eV.", "Up to 12 eV, the mean ε₂, smoothed by 0.1 eV, has peaks of 5.3 at 7.2 eV and 4.5 at 8.5 eV.", "Without the coupling, by the same functional and shift, absorption would reach 1 per μm at 5.11 eV, which is at its band gap of 5.11 eV; the index at 589 nm would be 1.78; the Abbe number would be 25.7; a film's efficiency would be 0.0%."]}, "run_times": {"this_property": ["r²SCAN single point, 2 runs (15 atoms): 12 s (16 k-points) and 26 s (4×4×4 k-mesh) on 4 vCPUs (Intel Xeon).", "r²SCAN single point with band energies (15 atoms, 16 k-points, bands at 22 k-points): 6 s on 16 vCPUs (AMD EPYC).", "r²SCAN single point with band energies (15 atoms, 16 k-points, bands at 2 k-points): 13 s on 4 vCPUs (Intel Xeon).", "HSE06 single point with band energies (15 atoms, 2×2×2 k-mesh, bands at 1 k-point): 22 s on 16 vCPUs (Intel Xeon).", "r²SCAN+SOC single point with band energies (15 atoms, 16 k-points, with a search for the band edges over many further k-points): 18 s on 16 vCPUs (Intel Xeon).", "r²SCAN+SOC single point with independent-particle optics (15 atoms, 3×3×3 k-mesh, 15×15×15 k-mesh for the optics, 436 bands): 30 min on 16 vCPUs (AMD EPYC).", "r²SCAN single point with independent-particle optics (15 atoms, 3×3×3 k-mesh, 15×15×15 k-mesh for the optics, 218 bands): 1.7 min on 16 vCPUs (Intel Xeon).", "r²SCAN single point with independent-particle optics (15 atoms, 3×3×3 k-mesh, 218 bands, k·p interpolation between the k-points): 1.9 min on 4 vCPUs (Intel Xeon).", "Together these used 8.8 vCPU-hours."]}}